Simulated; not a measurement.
{"formula": "Mg3MnTe4", "space_group": "P-4m2", "property": "altermagnetism and spin splitting", "method": {"name": "r²SCAN+rVV10", "program": "dft", "known_error": "Its classing of a given order agreed with a second analysis for all 137 antiferromagnets in our tests, so it is as sure as the calculated order and structure."}, "notes": ["In the calculated order, spins are opposed in all of the Mn–Mn pairs at 4.52 Å and in none at 6.40 Å. The real crystal's pattern can be another.", "The values leave out spin–orbit coupling.", "The remaining notes are on the crystal's structure and ground state.", "Without a U, the gap in r²SCAN+rVV10 of a compound with moments on an open d shell can be several times too narrow.", "With spin–orbit coupling a gap in r²SCAN+rVV10 is usually too narrow, so it needn't be nearer the real one than the gap without.", "r²SCAN+rVV10 can choose the wrong magnetic order, or give one to a crystal that really has none."], "structure": {"cell": {"a": 4.525, "c": 12.804}, "sites": [["Mg", "1a", 0, 0, 0], ["Mg", "2f", 0.5, 0.5, 0.2535], ["Mn", "1d", 0, 0, 0.5], ["Te", "2g", 0, 0.5, 0.1268], ["Te", "2g", 0, 0.5, 0.6194]], "relaxed_in": "r²SCAN+rVV10", "starting_structure": "a calculated one from the Materials Project"}, "values": {"is_altermagnet": false, "largest_spin_moment_within_a_sphere_μB": 4.37}, "ground_state": {"method": "r²SCAN+rVV10", "program": "dft", "energy_above_hull_meV_per_atom": 10, "magnetic_order": "antiferromagnetic"}, "notes_on_the_results": {"notes": ["It isn't an altermagnet, since a translation takes one spin's atoms to the other's, which makes the two spins' bands the same at every k-point. None of the orders that were searched is one."]}}